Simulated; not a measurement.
{"formula": "Ag3Sc3TiTe8", "space_group": "R-3m", "property": "band gap", "method": {"name": "HSE06, without phonons or spin–orbit coupling, but for the values that name the coupling", "program": "dft", "known_error": "In our tests on nine compounds of Cu with an early transition metal, HSE06 was usually too wide, by 0.3 eV on average, and in two such oxides of Ag it was within 0.25."}, "notes": ["The change that spin–orbit coupling makes to the gap is from HSE06 made self-consistent with it.", "Coordinates of k are in the reciprocal axes of the conventional cell.", "The remaining notes are on the crystal's structure and ground state.", "r²SCAN+rVV10 puts Cu's and Ag's filled d levels too high, so such a compound's gap is typically 0.6 to 1.1 eV too narrow, and can close."], "caution": "Some of these results are doubtful; see the notes after them.", "values": {"band_gap_eV": 0.37, "gap_type": "indirect", "valence_top_at": "zone-boundary point k = (0, 0, 1.5)", "conduction_bottom_at": "Γ", "least_direct_gap_eV": 0.56, "least_direct_gap_at": "zone-boundary point k = (0, 0, 1.5)", "band_gap_with_spin_orbit_eV": 0.0}, "structure": {"cell": {"a": 8.207, "c": 21.209}, "sites": [["Ag", "9d", 0.5, 0, 0.5], ["Sc", "9e", 0.5, 0, 0], ["Ti", "3a", 0, 0, 0], ["Te", "6c", 0, 0, 0.2524], ["Te", "18h", 0.1616, 0.8384, 0.0781]], "relaxed_in": "r²SCAN+rVV10", "starting_structure": "a calculated one from the Alexandria database"}, "ground_state": {"method": "r²SCAN+rVV10", "program": "dft", "energy_above_hull_meV_per_atom": 77, "band_gap_eV": 0.0, "band_gap_with_spin_orbit_eV": 0.0, "magnetic_order": "none"}, "notes_on_the_results": {"notes": ["With the coupling, any gap is under 0.05 eV.", "The remaining notes are on the crystal's structure and ground state.", "Spin–orbit coupling takes the ground state's density of states at the Fermi level from 0.06 to 0.14 per eV per atom."]}, "run_times": {"this_property": ["HSE06 single point with band energies, 6 runs (15 atoms): from 32 s (16 k-points, bands at 3 k-points) to 62 s (50 k-points, bands at 4 k-points) on 16 vCPUs (AMD EPYC), summing to 4.6 min.", "HSE06 single point, 3 runs (15 atoms): from 15 s (16 k-points) to 35 s (50 k-points) on 16 vCPUs (AMD EPYC), summing to 68 s.", "HSE06+SOC single point with band energies (15 atoms, 25 k-points, bands at 1 k-point): 3.6 min on 16 vCPUs (AMD EPYC).", "Together these used 2.5 vCPU-hours."]}}